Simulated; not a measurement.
{"formula": "FeAlCrO4", "space_group": "C2/c", "property": "relaxed structure and formation energy", "method": {"name": "r²SCAN+U (U = 2.5 eV on Fe and 1 eV on Cr)", "program": "dft", "known_error": "On oxides and halides with a U in our tests, it missed measured formation enthalpies by 0.03 eV per atom and volumes by 1% on average. Its competing phases and elements may have used any of our builds. Put on one zero, their energies agreed within 0.13 meV per atom in nine of ten, but about one magnetic run in fifty ended in another state."}, "notes": ["A learned potential took the relaxation's first steps, and DFT finished it. No distortion of lower symmetry was looked for, except any that an order of spins or orbitals brings, so the crystal may be unstable against one.", "The hull is built from a list of measured and predicted phases of these elements, in the same method. Most of those were relaxed by a learned potential and then loosely by DFT, which in a few left the potential's cell as it was.", "The energies of the metals with a U, and of O₂, F₂ and Cl₂, each have a shift that is fitted to measured formation enthalpies.", "A label such as O1 counts that element's sites, in the structure's order.", "The formation energy is relative to Fe's fitted energy, fcc Al, Cr's fitted energy and O₂'s fitted energy.", "In our tests on oxides, the gap in r²SCAN with a U missed measured ones by 0.5 eV on average, and was about as often too wide as too narrow.", "r²SCAN+U can choose the wrong magnetic order, or give one to a crystal that really has none.", "With a U, an order of the d orbitals can distort a crystal far more than it really does."], "caution": "Some of these results are doubtful; see the notes after them.", "values": {"formation_energy_eV_per_atom": -2.515, "energy_above_hull_meV_per_atom": 0, "band_gap_eV": 2.06, "gap_is_direct": false, "least_direct_gap_eV": 2.16, "density_g_per_cm3": 4.67, "volume_Å3_per_atom": 10.1, "magnetic_order": "ferrimagnetic", "kind_of_order_is_decided_in_this_method": true, "net_moment_μB_per_formula_unit": 1.0, "dimensions_of_bonding": 3, "is_polar": false, "nearest_neighbours_Å": {"Al–O": 1.9, "Cr–O": 1.99, "Fe–O": 1.99}, "neighbours": {"Fe": "4 O (2 at 1.99 and 2 at 2.01 Å) [FeO₄ tetrahedron, angles 103 to 118°]", "Al": "6 O (2 at 1.90, 2 at 1.92 and 2 at 1.93 Å) [AlO₆ octahedron, angles 83 to 97°]", "Cr": "6 O (2 at 1.99 and 4 at 2.00 Å) [CrO₆ octahedron, angles 80 to 100°]", "O1": "1 Al at 1.90 Å, 2 Cr at 1.99 and 2.00 Å and 1 Fe at 2.01 Å", "O2": "2 Al at 1.92 and 1.93 Å, 1 Fe at 1.99 Å and 1 Cr at 2.00 Å"}, "shortest_distances_of_other_pairs_Å": {"Al–Al": 2.89, "Al–Cr": 2.9, "Cr–Cr": 2.98, "Fe–Cr": 3.37, "Fe–Al": 3.42, "Fe–Fe": 3.48}, "lowest_mixture_of_other_formulas": [{"formula": "FeAl2O4", "space_group": "I4_1/amd", "share_of_atoms": 0.5, "formation_energy_eV_per_atom": -2.86, "structure_is_from": "the Materials Project"}, {"formula": "FeCr2O4", "space_group": "I4_1/amd", "share_of_atoms": 0.5, "formation_energy_eV_per_atom": -2.165}], "energy_above_that_mixture_meV_per_atom": -3}, "structure": {"cell": {"a": 8.212, "b": 8.219, "c": 5.785, "beta": 133.56}, "sites": [["Fe", "4e", 0, 0.3827, 0.25], ["Al", "4a", 0, 0, 0], ["Cr", "4c", 0.25, 0.25, 0], ["O", "8f", 0.004, 0.2309, 0.5265], ["O", "8f", 0.2136, 0.008, 0.9598]], "relaxed_in": "r²SCAN+U (U = 2.5 eV on Fe and 1 eV on Cr)", "before_relaxation": {"source": "a calculated one from the Materials Project", "space_group": "Imma", "cell": {"a": 5.872, "b": 6.045, "c": 8.333}, "sites": [["Fe", "4e", 0, 0.25, 0.6331], ["Al", "4c", 0.25, 0.25, 0.25], ["Cr", "4a", 0, 0, 0], ["O", "8h", 0, 0.0367, 0.2429], ["O", "8i", 0.2276, 0.25, 0.0205]]}}, "notes_on_the_results": {"notes": ["The crystal's relaxation began in space group Imma with 14 atoms in the primitive cell, and didn't keep that symmetry.", "Through its 4 O, Fe shares corners with 6 Al and 6 Cr. Through its 6 O, Al shares edges with 2 Al and 4 Cr, and corners with 6 Fe. Through its 6 O, Cr shares edges with 4 Al and 2 Cr, and corners with 6 Fe.", "No other structure of this formula was found to lie lower.", "Occupations of the d shells' natural orbitals, out of 1 for each spin, with U = 1 eV on Cr and 2.5 eV on Fe: Fe, majority 1.00 × 2, 0.99 × 3 and minority 0.99, 0.09 × 2, 0.07, 0.04; Cr, majority 0.99 × 3, 0.32, 0.31 and minority 0.24 × 2, 0.09, 0.08, 0.07.", "The electrons with a U may settle in several states, and this is the lowest that a search found in this cell. The orbitals with a U have less symmetry than the starting structure, and the atoms were free to follow.", "The band gap is indirect, from a point near k = (0.43, 0.22, 0.21) to the zone-boundary point k = (0, 1, 0). Both edges of the gap belong to the minority spin. The least direct gap within one spin lies at the zone-boundary point k = (0, 1, 0). Here k is in the reciprocal axes of the conventional cell."]}, "run_times": {"relaxation_and_ground_state": ["The learned potential PET-OMat, first guess at the structure, which DFT may not use (14 atoms): 9 s on 4 vCPUs (Intel Xeon).", "r²SCAN+U single point, 20 runs: from 7 s (14 atoms, 48 k-points, spin-polarised, light settings) to 38 s (28 atoms, 24 k-points, spin-polarised, light settings) on 4 vCPUs, summing to 5.8 min.", "r²SCAN+U single point (14 atoms, 4×4×4 k-mesh, spin-polarised): 3 s on one H100 GPU.", "r²SCAN+U single point, 3 runs (28 atoms, 30 k-points, spin-polarised, light settings): 12 to 22 s each on 16 vCPUs, summing to 47 s.", "r²SCAN+U search for the lowest filling of the orbitals, 3 runs (14 atoms, 16 k-points, spin-polarised, light settings): 11 s to 3.5 min each on 4 vCPUs, summing to 4.2 min.", "r²SCAN+U relaxation, 2 runs (14 atoms, 4×4×4 k-mesh, spin-polarised, 5 steps): 18 s each on 4 vCPUs.", "r²SCAN+U relaxation, 2 runs (14 atoms, spin-polarised): 12 s (4×4×4 k-mesh, 5 steps) and 28 s (300 k-points, 2 steps) on 16 vCPUs.", "r²SCAN+U relaxation (14 atoms, 300 k-points, spin-polarised, 5 steps): 5 s on one H100 GPU.", "r²SCAN+U single point with band energies, 3 runs (14 atoms, 300 k-points, spin-polarised): from 36 s (bands at 15 k-points) to 61 s (bands at 31 k-points) on 4 vCPUs (Intel Xeon), summing to 2.3 min.", "Together these used 75 vCPU-minutes and 9 s of an H100."]}}